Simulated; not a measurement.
{"formula": "SrCaCu(PO4)2", "space_group": "P-1", "property": "effective masses", "method": {"name": "r²SCAN without spin–orbit coupling or phonons, as the bare bands' conductivity masses, averaged over each edge's carriers at 300 K", "program": "The DFT code and BoltzTraP2 26.3.1", "known_error": "We have no test on magnets or on bands as narrow as its electrons' and holes', whose masses depend strongly on the functional, and whose real carriers often hop as small polarons."}, "notes": ["A carrier's mass is the harmonic mean over directions.", "The distance to the next band is the least at one k-point, among the states within 0.1 eV of the edge.", "The moments are held in their order, which a real crystal may have lost at 300 K. Another order, even of nearly the same energy, can halve or double a heavy mass.", "Values are capped at 50 mₑ. A heavier mass is only rough, and the interpolation's noise can make it far too light.", "The remaining notes are on the crystal's structure and ground state.", "r²SCAN can choose the wrong magnetic order, or give one to a crystal that really has none."], "caution": "Some of these results are doubtful; see the notes after them.", "values": {"electron_mass_mₑ": "over 50", "electron_masses_by_direction_mₑ": {"at 2° from [111]": "over 50", "at 19° from [10−1]": "over 50", "at 21° from b": "over 50"}, "electron_density_of_states_mass_mₑ": 21, "effective_density_of_conduction_states_at_300_K_per_cm3": 2.4e+21, "distance_to_the_next_conduction_band_of_its_spin_eV": 0.02, "hole_mass_mₑ": 43, "hole_masses_by_direction_mₑ": {"at 2° from a": 21, "at 6° from b": "over 50", "at 2° from the normal to the ab plane": "over 50"}, "hole_density_of_states_mass_mₑ": 22, "effective_density_of_valence_states_at_300_K_per_cm3": 2.6e+21, "distance_to_the_next_valence_band_of_its_spin_eV": 0.0}, "structure": {"cell": {"a": 5.838, "b": 6.773, "c": 9.135, "alpha": 108.15, "beta": 103.42, "gamma": 98.05}, "sites": [["Sr", "2i", 0.2081, 0.193, 0.4263], ["Ca", "2i", 0.5209, 0.4195, 0.1681], ["Cu", "2i", 0.1482, 0.8427, 0.0405], ["P", "2i", 0.121, 0.585, 0.27], ["P", "2i", 0.3497, 0.0314, 0.7932], ["O", "2i", 0.0988, 0.4023, 0.1089], ["O", "2i", 0.0906, 0.4563, 0.6632], ["O", "2i", 0.1554, 0.9272, 0.8547], ["O", "2i", 0.1332, 0.7964, 0.2387], ["O", "2i", 0.2367, 0.9954, 0.6175], ["O", "2i", 0.3632, 0.5816, 0.3819], ["O", "2i", 0.4328, 0.082, 0.1865], ["O", "2i", 0.4538, 0.2689, 0.8979]], "relaxed_in": "r²SCAN", "starting_structure": "a calculated one from the Materials Project"}, "ground_state": {"method": "r²SCAN", "program": "dft", "energy_above_hull_meV_per_atom": 23, "magnetic_order": "antiferromagnetic"}, "notes_on_the_results": {"notes": ["Electrons: 67 mₑ at 2° from [111], 650 at 19° from [10−1] and 1000 at 21° from b, with a harmonic mean of 170. Their density-of-states mass, with all bands and valleys, is 21.0 mₑ. At the edge's own wavevector, the next band of its spin lies 0.04 eV higher. Among the states within 0.1 eV of the edge, that vertical distance falls to about 0.02 eV.", "Holes: 20.7 mₑ at 2° from a, 84 at 6° from b and 120 at 2° from the normal to the ab plane, with a harmonic mean of 43.5. Their density-of-states mass, with all bands and valleys, is 22.0 mₑ. At the edge's own wavevector, the next band of its spin lies 0.02 eV lower. Among the states within 0.1 eV of the edge, that vertical distance falls to zero.", "The gap of these bands, 1.94 eV, is well under HSE06's, 4.22, but HSE06 can overstate the gaps of such compounds, so either may be the nearer.", "The magnetic cell is twice as large as the crystal's primitive cell. That folds the bands, so the next band can be the same one, brought from another wavevector.", "The remaining notes are on the crystal's structure and ground state.", "Without a U, the gap in r²SCAN of a compound with moments on an open d shell can be several times too narrow."]}, "run_times": {"this_property": ["r²SCAN single point with band energies, 7 runs (52 atoms, 72 k-points, spin-polarised): from 60 s (bands at 2 k-points) to 5.0 min (bands at 160 k-points) on 16 vCPUs (AMD EPYC), summing to 20 min.", "BoltzTraP2, band interpolation and Boltzmann transport (52 atoms, 22 bands, 52 irreducible k-points): 4 s on 4 vCPUs (AMD EPYC).", "Together these used 5.4 vCPU-hours."]}}